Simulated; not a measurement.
{"material": "amorphous Ba₀.₉Ti₀.₁O₁.₁ on GaN", "family": "amorphous insulators on GaN and silicon carbide", "design": {"channel": "GaN", "host": "Ba", "guest": "Ti", "share": 0.1, "nitrogen": 0}, "what": "band alignment of amorphous Ba₀.₉Ti₀.₁O₁.₁ on GaN(0001)", "method": "The line-up is the mean of 10 stacks in r²SCAN, and the insulator's edges are the median of 6 vibrating cells in dielectric-dependent PBE0. All were quenched with the learned potential PET-MAD. The channel's edges are HSE06's, with spin–orbit coupling. The code is our DFT code, but for the channel's lattice and spin–orbit shift and the permittivity, which are VASP's. The interfaces are abrupt, with no interlayer. A stack has a gap if r²SCAN gives it over 0.3 eV at its one k-point. The others are averaged in, and the barriers are unsound if they are the majority. VASP is version 6.6.1, in our patched build r9 for the channel, and our patched build r10 for the permittivity. Stacks and cells of the glass are tested by their structures, with limits of our own, and those that fail are left out of the means. A stack fails if no chain of bonds leads through its insulator, if it holds a molecule of N₂, or if it partly crystallised. A cell of the glass fails for either of the last two reasons, and also counts as partly crystallised if neighbouring cations' bond-order vectors q₆ overlap by over 0.5 on average. One with a bond between two anions is also run in r²SCAN on 2×2×2 k-points, and fails unless it has a gap of at least 0.5 eV there. Any that fail several tests are counted under only one. The method's own check against measurements was made without these tests. In 1 of the 6 cells of the glass that count, the relaxation stopped with a force of over 0.1 eV/Å left. The largest is 0.12 eV/Å. PET-MAD gives forces in two ways, as the gradient of its energy and by a quicker direct prediction, which needn't agree with it. The glass alone was quenched with the gradient. The stacks, and the glasses in the method's own check against measurements, were quenched with the direct forces. On average, the middles of the stacks' films are 83% as dense as the glass. The optical permittivity is from r²SCAN in VASP.", "check_against_measurements": {"summary": "Barriers for holes were compared with 18 photoemission values from three groups, mostly of simple oxides on GaN. A change of insulator within one group's values was 0.63 eV off, against 1.03 eV for predicting no change, but among the metal oxides alone it was hardly better than predicting no change. Barriers for electrons failed the same check (1.6 eV off, no better than no change), and oxynitrides, the interface's own dipole and the other properties are unchecked.", "properties": {"barrier for holes": {"bar": "missed, with an error in a change of 0.63 eV, where 0.5 was allowed and predicting no change gives 1.03", "least_change_taken_as_resolved": "0.65 eV"}}, "failed": {"barrier for electrons": "an error in a change of 1.63 eV, against a bar of 0.50 and 1.60 for predicting no change"}}, "known_limit": "Against 12 measured cases on GaN and SiC, ten of this method's conduction edges were within about 0.8 eV, as often high as low. MgO's was about 3 eV too low, and that of an oxide of Al and Ti 1.5 eV too high. So a change in the barrier for electrons between insulators was no better than predicting none.", "caveats": ["By our own rule, a cell is partly crystallised if its cations' strongest Bragg peak is over half a perfect crystal's. Glassy ones have 0.15 to 0.4 of it, and some lie between.", "The hybrid's gaps of these glasses can miss those of real films by about 2 eV either way. Silica's is 9.9 eV against a measured 8.9 (Afanas'ev and Stesmans, 2000), and MgO's barriers on GaN are 2.3 eV for holes and 0.1 for electrons, against a measured 1.2 and 2.8 (Supardan and colleagues, 2019)."], "percent_of_stacks_with_a_gap": 100.0, "channel_gap_ev": 3.154, "values": {"electron_barrier_ev": 1.218, "hole_barrier_ev": -0.082, "insulator_gap_ev": 4.29, "density_g_cm3": 4.987, "optical_permittivity": 3.547}, "standard_errors_of_sampling": {"electron_barrier_ev": 0.136, "hole_barrier_ev": 0.107, "insulator_gap_ev": 0.082, "density_g_cm3": 0.058, "optical_permittivity": 0.041}, "tests_of_the_structures": {"stacks": {"calculated": 10, "passed": 10}, "cells_of_the_glass": {"calculated": 6, "passed": 6}}, "definitions": "The barrier for holes is the channel's valence edge less the insulator's, and that for electrons is the insulator's conduction edge less the channel's. By our own rule, the glass's valence edge passes over one filled level for every 20 anions, which in oxides usually puts it 0.2 to 0.7 eV under the highest, and with nitrogen can put it further. Its conduction edge passes over up to as many empty levels that are spread over fewer than ten atoms.", "run_times": ["r²SCAN and HSE06 on the channel's crystal in our DFT code (4 atoms): 11 s on 16 vCPUs (Intel Xeon).", "melt and quench of the insulator on the channel with PET-MAD, 10 runs (274 atoms): 467 to 1,248 s each on 16 vCPUs (AMD EPYC, Intel Xeon).", "r²SCAN relaxation of the stack in our DFT code, 10 runs (364 atoms): 700 to 2,162 s each on 16 vCPUs (Intel Xeon).", "melt, quench and vibrations of the glass with PET-MAD, on its energy's gradient, 6 runs (90 atoms): 3,098 to 3,231 s each on 4 vCPUs (AMD EPYC).", "r²SCAN relaxation of the glass in our DFT code, 6 runs (90 atoms): 331 to 1,388 s each on 16 vCPUs (AMD EPYC, Intel Xeon).", "levels of the glass in our DFT code, once with HSE06 and twice with dielectric-dependent PBE0, 6 runs (90 atoms): 268 to 1,055 s each on 16 vCPUs (AMD EPYC, Intel Xeon)."]}